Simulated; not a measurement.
{"film": "amorphous sp²-bonded BN", "gas": "HCl", "method": "Plane-wave PAW DFT in VASP 6.6.1, at Γ, in fixed periodic cells with one neutral molecule or atom of the gas. The learned potential PET-MAD-S 1.6, with D3, proposed the sites and paths, and chose the optimiser's steps. Any structure here was then relaxed on r²SCAN+rVV10's own forces, with a cutoff of 400 eV and VASP's standard PAW datasets for most non-metals. Those settings also gave the vibrations, and leave multiple bonds such as N₂'s about 1% too long. Energies are single points at those structures, with more accurate datasets and a cutoff of 600 eV, in r²SCAN+rVV10, rev-vdW-DF2, PBE0-D3(BJ) and r²SCAN. The last lacks long-range dispersion, and any of them may prefer another site or path than the first's. Spin is assumed to be absent. Energies have no zero-point or thermal term, unless they say so.", "cells": "The film is modelled by 5 periodic cells, with no surface, which were chosen from 12 for a low energy and a wide gap. Each was built from chosen groups, with no dangling bond, by Wooten, Winer and Weaire's bond switching on our own rough springs, at a chosen 2.1 g/cm³, so its chemistry is assumed, and a deposited film has more defects. The learned potential PET-MAD-S 1.6 then relaxed each, with or without a brief anneal, and kept whichever of 20 or more local disturbances lowered it, and r²SCAN+rVV10 relaxed it to zero stress. This case tried 5 of them, with their atoms relaxed again in VASP.", "check_against_measurements": "This case has no verdict of its own. r²SCAN+rVV10's medians, with zero-point energy, were compared with measurements by marks that were set beforehand. For He, Ne, H₂, O₂, Ar and N₂ in plain, melt-quenched amorphous SiO₂ they're 0.07 eV from silica glass's heats of solution on average, and five bind too strongly. That passes the mark of 0.1 eV, but is 64% of their mean size, so it shows little more than that they're small. SiO₂ of ordinary density that was built by bond switching does the same.", "known_errors": "These are in r²SCAN+rVV10, with percentages of the values' mean size. A case's cells scatter by 0.12 eV (33%) on average, as a standard deviation, so a median of five is itself rough. In cells of 22 films, nearly all of light elements, eight k-points, relaxing at the final settings, or single points in a second code (our DFT code) each moved the value by at most 0.006 eV (under 2%) on average, as did eight copies of the cell with one molecule, in the learned potential. A harder search from another seed found a site more than 0.05 eV lower in 1 of 30 cells, by 0.38 eV (57% of that one).", "film_alone": {"atoms_in_a_cell": {"B": 66, "N": 66}, "density_g_per_cm3": 2.12, "median_gap_at_Γ_eV": {"r²SCAN+rVV10": 2.46, "rev-vdW-DF2": 1.95, "PBE0-D3(BJ)": 4.1, "r²SCAN": 2.49}}, "definitions": "A cell's energy of solution is that of moving one molecule or atom from the vacuum to the lowest site found in that cell, and is negative where it binds. The gas has to stay whole, with no new covalent bond, though it may bind to a metal's ion, and H₂O, NH₃, HF and H₂ to any cation. The potential relaxed it from dozens of starts in each cell, and r²SCAN+rVV10 from the lowest few of those. A real film also has rare sites that cells so small lack, which could hold the first of a gas more tightly. The gas's vibrations are harmonic, with the film held. One whose force constant is negative or under 0.05 eV/Å² is listed as soft, and is raised to that wherever it's used. The film's strain energy is that of its atoms as they stand, with the gas taken away, minus the relaxed film's. Two of the film's atoms count as bonded up to 0.33 Å beyond their covalent radii's sum, but not a metal to a metal, Si or Ge, nor two cations that only share an edge. A bond is listed as broken or made only if their distance also changes by more than 0.5 Å.", "cells_with_a_value": 5, "doubts": ["Some of these results are doubtful; see the notes after them."], "free_gas_in_r²SCAN+rVV10": {"bonds_Å": [1.277], "wavenumbers_per_cm": [2950]}, "median_energy_of_solution_eV": {"r²SCAN+rVV10": -0.43, "rev-vdW-DF2": -0.39, "PBE0-D3(BJ)": -0.37, "r²SCAN": -0.08}, "methods_with_dispersion_agree": {"on_the_sign": true, "spread_eV": 0.06, "as_a_percent_of_r²SCAN+rVV10's": 14}, "r²SCAN+rVV10's_median_with_the_gas's_zero-point_energy_eV": -0.38, "by_cell": {"cell 1": {"energy_above_the_free_gas_eV": {"r²SCAN+rVV10": -0.62, "rev-vdW-DF2": -0.6, "PBE0-D3(BJ)": -0.52, "r²SCAN": -0.27}, "r²SCAN+rVV10": {"zero-point_energy_above_the_free_gas's_eV": 0.05, "gas's_wavenumbers_per_cm": [60, 130, 150, 760, 800, 1940], "gas's_bonds_Å": [1.356], "nearest_contacts_Å": "H···N 1.77, H···N 2.47, H···B 2.48, H···B 2.56, H···B 2.59, H···N 2.81", "gas's_Bader_charge": -0.08, "from_its_centre_to_the_untouched_film's_nearest_atom_Å": 3.07, "film's_largest_move_Å": "N 0.13", "film's_strain_energy_eV": 0.11, "film's_bonds_changed": "none", "gas's_atoms_from_its_centre_Å": "Cl 0.00 -0.04 0.01; H 0.10 1.29 -0.23", "film's_atoms_within_4_Å_of_that_centre": "N 0.40 3.02 -0.47; B 2.60 0.82 -1.48; B -2.48 0.15 1.91; N 1.68 0.82 -2.57; N -1.08 2.65 1.47; N -1.48 0.59 2.88; B 2.59 -1.60 -1.39; N -3.03 1.18 1.08; N 1.64 -1.75 -2.48; N 2.83 1.92 -0.59; B -2.40 2.45 1.00; B 1.89 3.01 -0.35; B -1.06 2.00 2.77; N 2.68 -2.40 -0.19; N -3.58 -0.49 -0.51; N -0.50 2.32 -2.78; N -2.93 -1.25 1.80; B -3.56 0.90 -0.21; B -0.16 3.59 0.87; B -3.33 -1.57 0.44; N 3.45 -0.37 -1.36; B -0.77 -0.40 3.65; B 1.82 -0.50 -3.29; B -0.31 3.34 -1.76; N -2.47 -1.92 -2.17; B 0.85 1.81 -3.28; B -3.35 -0.82 -1.87"}}, "cell 2": {"energy_above_the_free_gas_eV": {"r²SCAN+rVV10": -0.22, "rev-vdW-DF2": -0.15, "PBE0-D3(BJ)": -0.17, "r²SCAN": 0.15}, "r²SCAN+rVV10": {"zero-point_energy_above_the_free_gas's_eV": 0.06, "gas's_wavenumbers_per_cm": [100, 130, 180, 390, 480, 2700], "gas's_bonds_Å": [1.298], "nearest_contacts_Å": "H···N 2.34, H···N 2.42, H···B 2.71, H···N 2.76, H···N 2.77, H···B 2.79", "gas's_Bader_charge": -0.02, "from_its_centre_to_the_untouched_film's_nearest_atom_Å": 2.8, "film's_largest_move_Å": "N 0.24", "film's_strain_energy_eV": 0.11, "film's_bonds_changed": "none", "gas's_atoms_from_its_centre_Å": "Cl 0.02 -0.03 0.01; H -0.55 1.07 -0.39", "film's_atoms_within_4_Å_of_that_centre": "B -1.69 1.25 2.15; N -0.45 -2.38 1.80; N 0.76 -1.10 -2.72; B 1.76 1.72 1.82; N -1.37 2.37 1.37; B 0.07 0.11 -3.08; N 1.07 2.77 1.04; N 1.43 -2.80 0.13; N -1.35 0.19 -2.89; N -2.72 0.26 1.68; B 2.18 -1.01 -2.32; B -0.10 -2.27 -2.59; B 0.64 -3.17 1.27; N 3.00 1.26 1.22; B -2.62 -1.14 2.02; B -2.17 -0.95 -2.61; B 3.47 0.05 0.69; B 1.60 3.14 -0.32; B -0.70 -1.71 3.05; B 1.58 -2.99 -1.26; B -0.19 3.20 1.67; B 0.21 0.42 3.59; N 1.43 1.13 3.15; N -1.65 3.12 -1.04; N 3.24 -1.29 1.26; B 2.77 -2.48 0.69; B -1.65 -3.14 1.38; B -2.04 3.21 0.36; N 2.90 0.22 -2.52; N -2.84 -2.36 1.19; N -1.07 1.19 3.54; N 0.81 1.25 -3.59; N -1.54 -2.23 -2.83; N 2.78 -2.24 -1.80"}}, "cell 3": {"energy_above_the_free_gas_eV": {"r²SCAN+rVV10": -0.43, "rev-vdW-DF2": -0.39, "PBE0-D3(BJ)": -0.37, "r²SCAN": -0.08}, "r²SCAN+rVV10": {"zero-point_energy_above_the_free_gas's_eV": 0.05, "gas's_wavenumbers_per_cm": [50, 90, 140, 330, 450, 2650], "gas's_bonds_Å": [1.3], "nearest_contacts_Å": "H···N 2.17, H···B 2.31, H···N 2.87, H···B 2.98, H···N 2.98, Cl···B 3.02", "gas's_Bader_charge": -0.02, "from_its_centre_to_the_untouched_film's_nearest_atom_Å": 2.97, "film's_largest_move_Å": "N 0.14", "film's_strain_energy_eV": 0.05, "film's_bonds_changed": "none", "gas's_atoms_from_its_centre_Å": "Cl -0.03 0.02 0.01; H 0.93 -0.78 -0.36", "film's_atoms_within_4_Å_of_that_centre": "B 0.67 2.20 -1.96; B 0.28 -2.95 -0.78; B 0.74 1.72 2.57; N 0.38 2.80 1.69; N -0.23 -3.24 0.56; N 1.22 2.96 -0.79; N 1.71 -2.73 -0.91; B 1.40 3.03 0.63; N -0.69 -2.80 -1.85; N -0.70 2.41 -2.36; B -1.32 0.32 3.26; N -1.30 -1.14 3.12; N 2.16 1.37 2.53; B 0.64 -3.16 1.69; N 1.56 1.55 -2.95; B -2.35 -1.74 2.32; N -0.16 1.13 3.64; N -3.34 -0.88 1.75; B 0.72 0.65 -3.80; N 2.17 -1.08 3.09; N -2.47 1.09 2.90; N 2.07 -3.00 1.56; B -1.64 -3.54 0.74; N 0.91 -0.76 -3.82"}}, "cell 4": {"energy_above_the_free_gas_eV": {"r²SCAN+rVV10": -0.67, "rev-vdW-DF2": -0.64, "PBE0-D3(BJ)": -0.59, "r²SCAN": -0.33}, "r²SCAN+rVV10": {"zero-point_energy_above_the_free_gas's_eV": 0.05, "gas's_wavenumbers_per_cm": [60, 60, 100, 430, 510, 2550], "gas's_bonds_Å": [1.308], "nearest_contacts_Å": "H···N 2.16, H···B 2.52, H···B 2.88, H···B 2.88, H···B 2.94, H···N 3.10", "gas's_Bader_charge": -0.03, "from_its_centre_to_the_untouched_film's_nearest_atom_Å": 3.25, "film's_largest_move_Å": "N 0.07", "film's_strain_energy_eV": 0.03, "film's_bonds_changed": "none", "gas's_atoms_from_its_centre_Å": "Cl -0.03 0.00 0.02; H 1.13 0.04 -0.58", "film's_atoms_within_4_Å_of_that_centre": "B -1.94 1.91 1.75; B 0.01 -2.42 -2.34; N 0.65 -3.10 -1.24; B -2.86 1.68 -0.81; N 2.96 -0.34 -1.67; B 1.49 2.74 -1.53; N 0.22 2.69 -2.24; B -0.83 0.46 3.41; N -2.92 1.89 0.67; B 3.23 -1.34 -0.61; N -2.05 0.88 2.80; B -0.97 3.17 -1.51; N 0.21 1.45 3.43; N -3.49 0.49 -1.36; N -1.40 -2.51 -2.48; N 0.84 -1.65 -3.31; B -3.22 -0.82 -1.89; N 1.54 3.50 -0.32; B -2.18 -2.90 -1.26; N -3.22 -1.95 -0.91; N -2.28 2.57 -1.79; N -1.16 3.07 2.16; B 2.32 -0.76 -3.08; N 3.68 -1.28 0.77; B -0.16 -3.96 -0.41"}}, "cell 5": {"energy_above_the_free_gas_eV": {"r²SCAN+rVV10": -0.15, "rev-vdW-DF2": -0.12, "PBE0-D3(BJ)": -0.04, "r²SCAN": 0.2}, "r²SCAN+rVV10": {"zero-point_energy_above_the_free_gas's_eV": 0.04, "gas's_wavenumbers_per_cm": [50, 110, 230, 800, 900, 1510], "gas's_bonds_Å": [1.391], "nearest_contacts_Å": "H···N 1.47, H···B 2.11, H···B 2.26, H···B 2.38, H···N 2.92, Cl···B 2.94", "gas's_Bader_charge": -0.12, "from_its_centre_to_the_untouched_film's_nearest_atom_Å": 2.63, "film's_largest_move_Å": "N 0.17", "film's_strain_energy_eV": 0.21, "film's_bonds_changed": "none", "gas's_atoms_from_its_centre_Å": "Cl -0.03 0.01 0.02; H 1.00 -0.42 -0.81", "film's_atoms_within_4_Å_of_that_centre": "N 2.23 -0.58 -1.59; B -0.96 2.54 1.22; N -1.33 -2.20 1.56; N -2.22 1.80 1.02; B 2.93 0.42 -0.75; B -2.74 1.54 -0.35; B -2.40 0.78 2.04; N 0.00 2.36 2.35; B -0.25 1.16 3.18; N -3.33 0.19 -0.65; B 1.71 -0.33 -2.95; B -0.09 -2.84 2.07; N 2.90 1.77 -1.16; B -2.26 -1.45 2.39; B 1.36 -1.02 3.19; N -0.68 3.54 0.23; N -3.12 -0.42 1.78; N -2.23 0.35 -2.85; B 2.75 -1.93 -1.39; B -3.05 -0.41 -1.97; N 3.64 -0.03 0.44; N -1.64 0.75 3.29; B -2.27 -3.01 0.86; B -3.80 -0.58 0.51; B -2.20 1.77 -2.69; N 2.75 -0.95 2.63; N 0.72 0.16 3.85; N -2.67 2.47 -1.51; N 1.83 1.04 -3.39; B 2.84 2.80 -0.14"}}}, "notes_on_the_results": {"doubts": ["The gas broke up or bonded to the film in 277 of the learned potential's 710 relaxations to a site, and in r²SCAN+rVV10's runs at 5 of 17 sites. Those runs are left out. Many starts force it into tight places, so that share isn't a likelihood. Such a reaction could hold it more tightly, or carry it through in another form."]}, "run_times": ["r²SCAN+rVV10 relaxation and vibrations of the free gas, in VASP (2 atoms): 303 s on 16 vCPUs (Intel Xeon).", "single points in r²SCAN+rVV10, then rev-vdW-DF2, then r²SCAN, then PBE0-D3(BJ), in VASP, 11 runs (2 to 134 atoms): 176 to 1,982 s each on 16 vCPUs (AMD EPYC, Intel Xeon).", "r²SCAN+rVV10 relaxation of the film alone, in VASP, 6 runs (132 atoms): 158 to 400 s each on 16 vCPUs (AMD EPYC, Intel Xeon).", "the search for sites and paths with the learned potential PET-MAD-S 1.6, 5 runs (134 atoms): 1,023 to 1,672 s each on 16 vCPUs (AMD EPYC, Intel Xeon).", "r²SCAN+rVV10 relaxation of the gas at a site, in VASP, 17 runs (134 atoms): 144 to 569 s each on 16 vCPUs (AMD EPYC, Intel Xeon).", "single points in r²SCAN+rVV10, in VASP, 5 runs (132 atoms): 148 to 270 s each on 16 vCPUs (AMD EPYC, Intel Xeon).", "r²SCAN+rVV10 vibrations of the gas in the held film, in VASP, 5 runs (134 atoms): 442 to 769 s each on 16 vCPUs (AMD EPYC, Intel Xeon)."]}